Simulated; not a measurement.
{"formula": "C19H17ClO2", "space_group": "P-1", "property": "refractive index and optical absorption", "method": {"name": "r²SCAN+rVV10 by independent particles, moved to HSE06's gap, without excitons, local fields, phonons or spin–orbit coupling", "program": "dft", "known_error": "In our tests on three crystals of molecules or rare-gas atoms the refractive index was 6 to 9% too high, partly because their relaxed cells are denser than the measured ones."}, "notes": ["Local fields, which are strong in a molecule or a molecular ion, would lower the index most along its bonds, and can halve the birefringence, though they hardly changed a carbonate's.", "The onsets rest on HSE06's gap, which is too narrow in such crystals, and leave out excitons, which lower a real edge and so take back much of that error, or reverse it. In our two tests, that gap lay 0.3 and 0.4 eV above the measured edge of absorption.", "Coordinates of k are in the reciprocal axes of the conventional cell.", "The remaining notes are on the crystal's structure and ground state.", "In a crystal of molecules, the gap in r²SCAN+rVV10 was typically 35 to 45% narrower than by G₀W₀ in our tests."], "caution": "Some of these results are doubtful; see the notes after them.", "structure": {"cell": {"a": 6.59, "b": 10.469, "c": 10.794, "alpha": 101.64, "beta": 90.92, "gamma": 91.5}, "sites": [["C", "2i", 0.0119, 0.4984, 0.2244], ["C", "2i", 0.0121, 0.4236, 0.6568], ["C", "2i", 0.0739, 0.81, 0.9269], ["C", "2i", 0.0843, 0.2687, 0.4195], ["C", "2i", 0.1099, 0.6778, 0.9613], ["C", "2i", 0.1405, 0.5885, 0.8343], ["C", "2i", 0.1414, 0.8506, 0.2166], ["C", "2i", 0.1409, 0.9168, 0.3419], ["C", "2i", 0.1937, 0.4341, 0.5941], ["C", "2i", 0.2818, 0.8804, 0.9344], ["C", "2i", 0.2964, 0.9006, 0.4252], ["C", "2i", 0.2992, 0.7686, 0.1721], ["C", "2i", 0.3121, 0.6993, 0.036], ["C", "2i", 0.3235, 0.5978, 0.7711], ["C", "2i", 0.3482, 0.5204, 0.6522], ["C", "2i", 0.436, 0.779, 0.9539], ["C", "2i", 0.4529, 0.8172, 0.3824], ["C", "2i", 0.4544, 0.7525, 0.2567], ["C", "2i", 0.4946, 0.6883, 0.832], ["H", "2i", 0.0183, 0.3554, 0.9892], ["H", "2i", 0.0578, 0.6857, 0.5979], ["H", "2i", 0.0158, 0.8648, 0.1551], ["H", "2i", 0.0168, 0.9805, 0.3735], ["H", "2i", 0.0556, 0.1979, 0.4795], ["H", "2i", 0.1095, 0.6436, 0.3848], ["H", "2i", 0.1529, 0.5074, 0.176], ["H", "2i", 0.1463, 0.2203, 0.3301], ["H", "2i", 0.2797, 0.9597, 0.0178], ["H", "2i", 0.2963, 0.9512, 0.5232], ["H", "2i", 0.3857, 0.606, 0.0327], ["H", "2i", 0.3781, 0.3692, 0.1463], ["H", "2i", 0.4224, 0.3119, 0.7762], ["H", "2i", 0.4281, 0.1745, -0.004], ["H", "2i", 0.4276, 0.1983, 0.5525], ["H", "2i", 0.4466, 0.2551, 0.2349], ["H", "2i", 0.4898, 0.527, 0.6038], ["O", "2i", 0.085, 0.148, 0.1018], ["O", "2i", 0.2339, 0.3639, 0.4777], ["Cl", "2i", 0.3233, 0.9577, 0.8033]], "relaxed_in": "r²SCAN+rVV10", "starting_structure": "a measured one from the Crystallography Open Database"}, "values": {"refractive_index_at_long_wavelengths": 1.76, "electronic_permittivity": 3.08, "refractive_index_at_589_nm": 1.8, "refractive_index_at_589_nm_by_polarisation": {"at 26° from b": 1.67, "nearly perpendicular to the bc plane": 1.8, "at 38° from c": 1.92}, "birefringence_at_long_wavelengths": 0.215, "birefringence_at_589_nm": 0.251, "abbe_number": 24, "onset_of_direct_absorption_at_1_per_μm_eV": 3.97, "onset_above_band_gap_eV": 0.06, "onset_of_direct_absorption_at_10_per_μm_eV": 4.01, "direct_absorption_at_589_nm_per_μm": 0, "efficiency_of_an_ideal_solar_cell_0.5_μm_thick_by_direct_absorption_percent": 0.0}, "ground_state": {"method": "r²SCAN+rVV10", "program": "dft", "energy_above_hull_meV_per_atom": 188, "magnetic_order": "none"}, "notes_on_the_results": {"notes": ["Every transition is moved up by 0.93 eV, which makes the least direct gap 3.97 eV, as in HSE06. The band gap in HSE06 is 3.91 eV, and without phonons nothing is absorbed between the two.", "The transition across r²SCAN+rVV10's least direct gap, at the zone-boundary point k = (0, 0, 0.5), is forbidden or nearly so: its Kane energy 2|p|²/m is under 0.01 eV. The first transition at that point whose mean Kane energy is 1 eV or more lies 1.87 eV higher. But absorption is strong just above that gap, so the transition across the least direct gap doesn't describe the edge.", "Some polarisation reaches 1 per μm at 3.97 eV, but from 4.40 to 4.67 eV none does, and only at 4.82 eV do they all. The first polarisation lies at 51° from b and the last at 20° from b, 70° apart. In between, the strongest absorption falls back to 0.00 per μm, at 4.51 eV.", "Up to 11 eV, the mean ε₂, smoothed by 0.1 eV, has peaks of 1.3 at 4.1 eV, 1.3 at 5.3 eV, 5.7 at 6.0 eV and 0.94 at 7.7 eV.", "A weaker band lies below the main absorption, and the onset at 1 per μm may be either's.", "The remaining notes are on the crystal's structure and ground state.", "Its volume ends 5% smaller than in the measured structure from which it began. The calculation leaves out thermal and zero-point expansion."]}, "run_times": {"this_property": ["HSE06 single point with band energies (78 atoms, 12 k-points, bands at 5 k-points): 55 s on 32 vCPUs (Intel Xeon).", "r²SCAN+rVV10 single point with independent-particle optics (78 atoms, 36 k-points, 18-point k-mesh for the optics, 293 bands, k·p interpolation between the k-points): 95 s on 16 vCPUs (Intel Xeon).", "r²SCAN+rVV10 single point with independent-particle optics (78 atoms, 36 k-points, 1 k-point for the optics, 107 empty bands): 1.7 min on 16 vCPUs (Intel Xeon).", "Together these used 82 vCPU-minutes."]}}